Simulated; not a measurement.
{"formula": "Ba9Sb3N2", "space_group": "P-3m1", "property": "electric field gradients and quadrupole couplings", "method": {"name": "r²SCAN+rVV10", "program": "dft", "known_error": "In our tests on 74 crystals, none a known magnet or with a U, 83 quadrupole couplings lay typically 10% from the measured ones, but small ones can be far off, and in four salts with nearly degenerate d orbitals Fe's Mössbauer splittings were mostly 1.6 to 3 times too large."}, "notes": ["The gradients are for atoms at rest. Vzz is the tensor's principal value of largest size. A coupling is the size of eQVzz/h, for the isotope's tabulated quadrupole moment Q (Stone, IAEA, INDC(NDS)-0833, 2021). A site's number counts its element's sites in the structure's order.", "Spin–orbit coupling is left out, which can move the gradients at and beside Sb. In our tests it moved some heavy elements' by next to nothing, and Bi's in Bi₂Se₃ by over half.", "The gradients are those of the magnetic state, whose order, uneven filling of the orbitals or slight distortion can give a site a gradient or an asymmetry that the structure's symmetry forbids. Where it makes a site's atoms differ, the largest is given. An NQR line leaves out the hyperfine field of that order, which would split it.", "The remaining notes are on the crystal's structure and ground state.", "r²SCAN+rVV10 can give a metal moments that are too large, or that the real one lacks, and can choose the wrong order."], "caution": "Some of these results are doubtful; see the notes after them.", "structure": {"cell": {"a": 7.699, "c": 9.483}, "sites": [["Ba", "3e", 0.5, 0, 0], ["Ba", "6i", 0.1711, 0.8289, 0.3254], ["Sb", "1a", 0, 0, 0], ["Sb", "2d", "1/3", "2/3", 0.6672], ["N", "2d", "1/3", "2/3", 0.1819]], "relaxed_in": "r²SCAN+rVV10", "starting_structure": "a calculated one from the Alexandria database"}, "values": {"sites": {"Ba1": {"Vzz_1e21_V_per_m2": -22.5, "asymmetry": 0.0, "isotope": "137Ba", "quadrupole_coupling_size_MHz": 129, "highest_NQR_line_MHz": 64.3}, "Ba2": {"Vzz_1e21_V_per_m2": -8.62, "asymmetry": 0.07, "isotope": "137Ba", "quadrupole_coupling_size_MHz": 49.2, "highest_NQR_line_MHz": 24.6}, "Sb1": {"Vzz_1e21_V_per_m2": 0.57, "asymmetry": 0.0, "Vzz_axis": "along c", "isotope": "121Sb", "quadrupole_coupling_size_MHz": 7.46, "highest_NQR_line_MHz": 2.24}, "Sb2": {"Vzz_1e21_V_per_m2": 0.35, "asymmetry": 0.0, "Vzz_axis": "along c", "isotope": "121Sb", "quadrupole_coupling_size_MHz": 4.6, "highest_NQR_line_MHz": 1.38}, "N": {"Vzz_1e21_V_per_m2": 0.31, "asymmetry": 0.0, "isotope": "14N", "quadrupole_coupling_size_MHz": 0.154, "highest_NQR_line_MHz": 0.116}}}, "ground_state": {"method": "r²SCAN+rVV10", "program": "dft", "energy_above_hull_meV_per_atom": 61, "magnetic_order": "ferromagnetic"}, "notes_on_the_results": {"notes": ["At Sb1, a coarser mesh of k-points changes the gradient by 8%.", "By Löwdin's projections, Sb1's p orbital along the axis of Vzz holds 1.29 electrons, and the two across it 1.29 each on average; Sb2's p orbital along the axis of Vzz holds 1.29 electrons, and the two across it 1.29 each on average. These counts move charge from anions to cations, so they compare only between sites with like neighbours, and to about 0.03 electron. In our tests an imbalance of under 0.2 electron followed the gradient poorly.", "At Ba1, Ba2 and N, a coarser mesh of k-points may change the gradient by up to a quarter, or by 0.04 × 10²¹ V/m² where it is small."]}, "run_times": {"this_property": ["r²SCAN+rVV10 single point with electric field gradients, 2 runs (14 atoms, spin-polarised): 57 s (243 k-points) and 70 s (525 k-points) on 16 vCPUs (Intel Xeon).", "r²SCAN+rVV10 single point (14 atoms, 243 k-points, spin-polarised): 50 s on 16 vCPUs (AMD EPYC).", "Together these used 47 vCPU-minutes."]}}